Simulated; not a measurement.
{"formula": "Mg2TeS", "space_group": "P3m1", "property": "dielectric response", "method": {"name": "r²SCAN perturbation theory for the field, and r²SCAN+rVV10 finite displacements for the vibrations, at 0 K", "program": "dft", "known_error": "In our tests against measurements, in r²SCAN, electronic permittivities of main-group and closed-shell compounds were typically 4% too high (65 crystals), and static ones under 20 were 4% off (85, mostly measured at room temperature)."}, "notes": ["The indices and the reflectance, at normal incidence, hold well below the gap and above the vibrations, and the polarisability is by Clausius and Mossotti's relation. A single permittivity is a mean over directions, and the single index and the reflectance follow from the mean electronic permittivity. The principal indices are listed lowest first, and the birefringence is their spread.", "Tensors have x along a and y in the plane of a and b, and a Born tensor is that of the atom at its site's listed position, with a row for each direction of the field. An element's sites are numbered in the structure's order.", "The listed frequencies are harmonic, at Γ and transverse, with each degenerate set given once. Stability away from Γ wasn't calculated.", "The static permittivity is for a cell that keeps its shape, so it leaves out any part from a piezoelectric strain.", "The values leave out spin–orbit coupling.", "The remaining notes are on the crystal's structure and ground state.", "The gap in r²SCAN+rVV10 is typically 20 to 30% too narrow, by our tests.", "With spin–orbit coupling a gap in r²SCAN+rVV10 is usually too narrow, so it needn't be nearer the real one than the gap without."], "caution": "The crystal's structure or ground state is in some doubt; see the notes after the results.", "structure": {"cell": {"a": 4.275, "c": 6.96}, "sites": [["Mg", "1a", 0, 0, 0], ["Mg", "1b", "1/3", "2/3", 0.4371], ["Te", "1a", 0, 0, 0.5984], ["S", "1b", "1/3", "2/3", 0.0867]], "relaxed_in": "r²SCAN+rVV10", "starting_structure": "a calculated one from the Open Quantum Materials Database"}, "values": {"static_permittivity": 7.25, "electronic_permittivity": 4.5, "ionic_permittivity": 2.75, "refractive_index": 2.12, "principal_refractive_indices": [2.116, 2.116, 2.132], "birefringence": 0.016, "reflectance_below_the_gap": 0.129, "electronic_polarisability_Å3_per_formula_unit": 14.2, "static_permittivity_tensor": [[7.0, 0, 0], [0, 7.0, 0], [0, 0, 7.74]], "electronic_permittivity_tensor": [[4.48, 0, 0], [0, 4.48, 0], [0, 0, 4.54]], "born_charges_e": [{"site": "Mg1", "mean": 2.06, "tensor": [[1.92, 0, 0], [0, 1.92, 0], [0, 0, 2.33]]}, {"site": "Mg2", "mean": 1.78, "tensor": [[1.8, 0, 0], [0, 1.8, 0], [0, 0, 1.74]]}, {"site": "Te", "mean": -1.77, "tensor": [[-1.71, 0, 0], [0, -1.71, 0], [0, 0, -1.87]]}, {"site": "S", "mean": -2.08, "tensor": [[-2.01, 0, 0], [0, -2.01, 0], [0, 0, -2.2]]}], "infrared_active_frequencies_cm-1": [65, 192, 244, 267, 280, 351], "permittivity_that_each_adds": [0.02, 0.09, 0.71, 0.17, 1.49, 0.27], "other_optical_frequencies_cm-1": [], "highest_polar_longitudinal_frequency_cm-1": 393}, "ground_state": {"method": "r²SCAN+rVV10", "program": "dft", "energy_above_hull_meV_per_atom": 91, "magnetic_order": "none"}, "notes_on_the_results": {"notes": ["Of the 2.75 that the ions add to the mean permittivity, 1.49 comes from the vibration at 280 cm⁻¹ (kinetic energy 57% Mg and 42% S), 0.71 from that at 244 cm⁻¹ (82% Mg and 17% S) and 0.27 from that at 351 cm⁻¹ (69% Mg and 30% S). The polar vibrations' mean frequency, weighted by what each adds and taken over inverse squares, is 268 cm⁻¹. That leaves out those under 192 cm⁻¹, which together add only 0.02.", "The lowest optical vibration's kinetic energy is 39% S, 37% Mg and 24% Te, and the highest one's 69% Mg and 30% S.", "The remaining notes are on the crystal's structure and ground state.", "Another structure of this formula, one from Alexandria in space group I-42d, lies 35 meV per atom below the crystal."]}, "run_times": {"this_property": ["r²SCAN+rVV10 finite-difference Γ-point phonons with their ground state (4 atoms, 196 k-points): 12 s on 16 vCPUs (AMD EPYC).", "r²SCAN DFPT permittivity and Born charges with their ground state (4 atoms, 196 k-points, further k-points of its own for the field's response): 29 s on 4 vCPUs (Intel Xeon).", "Together these used 5.1 vCPU-minutes."]}}